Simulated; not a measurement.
{"formula": "HoCoC2", "space_group": "Amm2", "property": "Raman spectrum", "method": {"name": "harmonic modes at Γ, from force constants by perturbation theory in r²SCAN", "program": "Our DFT code, with our own scripts for the modes and their symmetries", "known_error": "In our tests on 8 metals, half of 23 measured Raman lines were met within 2.1%, but three were 13 to 15% off."}, "notes": ["Only a few kinds of bond are examined in naming a mode's motion, so it may also stretch others.", "The lines' areas aren't calculated.", "The k-points can move a metal's low modes far: in our tests a denser mesh raised one by half in one metal, and made a large imaginary one real in another.", "Our tests of these vibrations against measurement had no crystal with a partly filled 4f shell in the core.", "The remaining notes are on the crystal's structure and ground state.", "Ho is calculated as trivalent, with its 4f electrons held in the core, so their moment and levels are left out. Its PAW file is pslibrary's, regenerated with an added f projector that was set by agreement with VASP."], "caution": "Some of these results are doubtful; see the notes after them.", "structure": {"cell": {"a": 3.529, "b": 4.461, "c": 5.944}, "sites": [["Ho", "2a", 0, 0, 0], ["Co", "2b", 0.5, 0, 0.3845], ["C", "4e", 0.5, 0.1542, 0.693]], "relaxed_in": "r²SCAN", "starting_structure": "a calculated one from the Materials Project"}, "values": {"lines_allowed_by_symmetry": 9, "strongest_line_cm-1": null, "strongest_line_percent_of_area": null, "strongest_line_efficiency_1e-9_per_cm_per_sr": null, "total_efficiency_1e-9_per_cm_per_sr": null, "lines": [{"frequency_cm-1": 169, "symmetry": "B1", "kinetic_energy_and_motion": "Co 61%, Ho 32%"}, {"frequency_cm-1": 170, "symmetry": "A1", "kinetic_energy_and_motion": "Co 56%, Ho 33%"}, {"frequency_cm-1": 180, "symmetry": "B2", "kinetic_energy_and_motion": "Co 53%, Ho 33%"}, {"frequency_cm-1": 436, "symmetry": "B1", "kinetic_energy_and_motion": "C 83%, Co 15%; shifts C₂ groups"}, {"frequency_cm-1": 497, "symmetry": "A2", "kinetic_energy_and_motion": "C 100%; turns C₂ groups"}, {"frequency_cm-1": 526, "symmetry": "A1", "kinetic_energy_and_motion": "C 79%, Co 20%; shifts C₂ groups"}, {"frequency_cm-1": 559, "symmetry": "B2", "kinetic_energy_and_motion": "C 80%, Co 19%; shifts C₂ groups"}, {"frequency_cm-1": 640, "symmetry": "B2", "kinetic_energy_and_motion": "C 96%; turns C₂ groups"}, {"frequency_cm-1": 1327, "symmetry": "A1", "kinetic_energy_and_motion": "C 99%; stretches C–C"}], "optical_modes_by_where_symmetry_allows_them": {"Raman": "A2", "Raman and infrared": "3A1 + 2B1 + 3B2"}}, "ground_state": {"method": "r²SCAN", "program": "our DFT code", "energy_above_hull_meV_per_atom": 0, "magnetic_order_without_4f_moments": "none"}, "notes_on_the_results": {"notes": ["In r²SCAN the crystal has no gap, so any laser would be in resonance.", "A separate calculation of its harmonic spectrum, by frozen waves, found no imaginary mode at its own wavevectors."]}, "run_times": {"this_property": ["Our DFT code, r²SCAN DFPT Γ-point phonons with their ground state (4 atoms, 4,320 k-points): 3.8 min on 16 vCPUs (AMD EPYC)."]}}